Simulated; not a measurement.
{"property": "formation energy and charge levels of a defect in a 2D semiconductor or insulator", "host": "monolayer WSe₂ (2H)", "formula": "WSe2", "defect": "Cr on a site of W beside an adatom of H", "symbol": "Cr_W–H_ad", "series": ["Atoms on a site of W, beside an adatom of H, in monolayer WSe₂, with what is put in changing", "Monolayers with Cr on the site of a cation beside H as an adatom, with the host changing"], "method": "Plane-wave PAW DFT in our DFT code, on a free-standing monolayer that repeats only in its plane, with no symmetry and no vibrations. r²SCAN+rVV10 made 139 rough relaxations in a cell of 48 sites at one k-point, from different sites, remade bonds, random moves and net spins, and from the lowest neutral shapes among 120 relaxations in the learned potential PET-MAD and in another. r²SCAN+rVV10 relaxed the lowest few at each charge in the main cell of 108 sites at Γ, and HSE06, which has no dispersion here, relaxed the lowest few of those, and each charge's shape at the next. r²SCAN+rVV10 also tried HSE06's lowest. rev-vdW-DF2 relaxed only r²SCAN+rVV10's lowest, or failing that HSE06's. Each of these three functionals has its own lattice, which is held. Forces were brought under 0.025 eV/Å. The charges from −2 to +2 were tried. The screened hybrid is a single point on HSE06's structure. It is r²SCAN with a share of exact exchange that follows the sheet's calculated screening, from 6% at short range to 100% at long range. Spin–orbit coupling is only in the values that name it, which are single points with any moment along the normal. Each listed charge's lowest state in the main cell was tested by our DFT code's search for lower electronic states. A charged cell is corrected to a lone defect by our own form of the dielectric-slab correction (after Komsa and others, Phys. Rev. X 4, 031044), with r²SCAN+rVV10's static polarisabilities and the far atoms' potentials.", "lab_check_and_known_error": "This kind missed its lab check for levels, sites and ionisation energies, and passed it for the type of doping. The levels were measured by tunnelling in Mo and W dichalcogenides on substrates, while these sheets are free, and are themselves uncertain by 0.1 to 0.35 eV. With spin–orbit shifts added, HSE06's one-electron levels missed 21 measured depths by 0.30 eV on average (14% of the gap, against a mark of 10%), mostly by being shallower, and ordered 87% of clearly different pairs rightly. Its charge transition levels missed 12 by 0.29 eV (15%), the screened hybrid's by 0.27 (14%), and both ordered only 55% rightly. HSE06 had the measured type of doping in 24 of 26 cases, and the site, shape or spin in 10 of 14, some of them measured on thicker crystals, and two hosts' ionisation energies missed by 3% on average. Before doubtful measurements were set aside those were 25 of 29, 10 of 15 and, for three hosts, 6%. No formation energy was checked against a measurement. In r²SCAN+rVV10, and mostly in Mo and W dichalcogenides, a cell about twice as large moved formation energies and levels by 0.02 eV on average (under 1% of the mean energy or gap), though a shallow carrier's can move by 0.2. In that functional VASP repeated 49 formation energies to 0.02 eV on average (0.7% of their mean size), and 99 levels to under 0.01 eV (0.3% of the gap). In 59 cases from across this kind, a search with three times the starts found an HSE06 state that was over 0.1 eV lower (4% of a typical gap) at 10 of 195 charges, by up to 0.85 eV, though at none in a Mo or W dichalcogenide.", "definitions": "A defect counts as named while its guests stay near their sites and no other atom leaves its own by most of a bond. Other defects of the same atoms, such as swaps, weren't searched in full. Charge transition levels are thermodynamic, between the lowest shapes and spins found at each charge, and include the weakly screened energy of charging a sheet in vacuum. Of the band gaps, only the screened hybrid's and G₀W₀'s have that energy too, so a level just beyond another method's edge (a negative depth) can be inside a free sheet's gap. The screened hybrid's depths can be a few tenths of an eV too large, as its gap is mostly wider than G₀W₀'s and lacks spin–orbit coupling. A substrate or a dielectric would narrow the gap, and make donors and acceptors shallower. A carrier spreads over the cell if its mean weight on the outer half of the atoms is over 60% of that on all. A charge that is only such a carrier isn't counted, and a method that doesn't hold a charge has no value for its levels. A defect that is positive at mid-gap acts as a donor, and one that is negative as an acceptor, while a neutral one may still be a deep trap. There two charges are given where a level lies within 0.1 eV, and a neutral defect's spread carrier counts as given up. The screening length is 2π times the in-plane polarisability. One-electron levels are Kohn–Sham eigenvalues above that method's valence band, aligned by the far atoms with no charge correction. They're among the ten bands on either side of the last filled one, less those that spread over the cell. Without spin or spin–orbit coupling each holds two electrons. HSE06's solid reservoirs have r²SCAN+rVV10's cells, which are scaled to its own minimum unless they hold layers, chains or molecules. In a limit that is rich in one of the host's elements, the monolayer sets the other's, and no further compound is considered. A method in which the monolayer is unstable against its elements has no such limits. Heights count from the bent sheet, and nearest atoms are in Å from the defect's middle, with z along the normal. Moments are Hirshfeld's. A small v is a vacancy.", "notes": ["The functionals differ over magnetic metals, and HSE06 suits them least, so formation energies from metallic Cr are less sure, though the levels don't rest on that. In HSE06, r²SCAN+rVV10 and rev-vdW-DF2 that metal has 3.2, 2.4 and 0.7 μB, and a cohesion of 2.8, 3.7 and 4.3 eV an atom.", "In HSE06 and r²SCAN+rVV10 neutral Cr_W–H_ad is metastable, since the same atoms are lower as another defect, which is described at the end. No barrier between them was calculated, and no other neutral value is of that form.", "Cr_W–H_ad(+1) has another spin within 0.05 eV in HSE06, so its spin is undecided.", "Cr_W–H_ad(+1) has opposed moments in HSE06, which favours them, so it may be a broken-symmetry stand-in for the true spin state. Its largest moment is 2.4 μB there, and 1.6 in r²SCAN+rVV10.", "Cr_W–H_ad(+1) ended with other moments in rev-vdW-DF2 than it started with.", "Cr_W–H_ad(0) has opposed moments in HSE06, which favours them, so it may be a broken-symmetry stand-in for the true spin state. Its largest moment is 2.7 μB there, and 2.3 in r²SCAN+rVV10.", "Cr_W–H_ad(0) ended with other moments in rev-vdW-DF2 than it started with.", "Cr_W–H_ad(-1) has opposed moments in HSE06, which favours them, so it may be a broken-symmetry stand-in for the true spin state. Its largest moment is 2.8 μB there, and 2.5 in r²SCAN+rVV10.", "In r²SCAN+rVV10 the level to the charge +2 lies well inside the valence band, and isn't listed."], "host_values": {"lattice_constants_Å": {"HSE06": [3.287], "r²SCAN+rVV10": [3.299], "rev-vdW-DF2": [3.304]}, "bonds_in_HSE06_Å": {"W–Se": [2.52]}, "band_gap_eV": {"HSE06": 2.08, "screened hybrid": 2.58, "r²SCAN+rVV10": 1.7, "rev-vdW-DF2": 1.6, "r²SCAN+rVV10 with spin–orbit coupling": 1.41, "G₀W₀ from r²SCAN, on HSE06's structure": 2.35}, "valence_band_from_the_vacuum_eV": {"HSE06": -5.47, "screened hybrid": -5.77, "r²SCAN+rVV10": -5.34, "rev-vdW-DF2": -5.31, "r²SCAN+rVV10 with spin–orbit coupling": -5.09}, "static_screening_length_in_r²SCAN+rVV10_Å": 44.1, "formation_energy_eV_per_formula_unit": {"HSE06": -1.94, "r²SCAN+rVV10": -1.62, "rev-vdW-DF2": -1.48}}, "formation_energy_when_neutral_eV": {"caution": "Some of these results are doubtful; see the notes after them.", "from bcc Cr, H₂ gas and bcc W": {"HSE06": 1.96, "r²SCAN+rVV10": 1.57, "rev-vdW-DF2": 1.66}, "on the two limits": "They are lower bounds, since a guest's own compounds with the host's elements may form first, which can raise them by several eV.", "W-rich, with Cr from bcc Cr and H from H₂ gas": {"HSE06": 1.96, "r²SCAN+rVV10": 1.57, "rev-vdW-DF2": 1.66}, "Se-rich, with Cr from bcc Cr and H from H₂ gas": {"HSE06": 0.01, "r²SCAN+rVV10": -0.06, "rev-vdW-DF2": 0.18}, "notes_on_the_results": {"caution": ["At the charge 0 the same atoms were 0.6 eV lower as another defect, in HSE06, which isn't counted."]}}, "energy_to_part_it_into_its_two_neutral_defects_eV": {"HSE06": 1.24, "r²SCAN+rVV10": 1.0, "rev-vdW-DF2": 0.64}, "charge_with_the_Fermi_level_at_mid_gap": {"HSE06": "0", "screened hybrid": "0", "r²SCAN+rVV10": "0", "rev-vdW-DF2": "0"}, "charges_stable_within_the_gap": {"HSE06": [0, -1], "screened hybrid": [1, 0, -1]}, "charge_transition_levels": [{"transition": "(+1/0)", "caution": "Some of these results are doubtful; see the notes after them.", "from_the_vacuum_eV": {"HSE06": -5.58, "screened hybrid": -5.56, "r²SCAN+rVV10": -5.48, "rev-vdW-DF2": -5.24, "r²SCAN+rVV10 with spin–orbit coupling": -5.47}, "above_the_valence_band_eV": {"HSE06": -0.11, "screened hybrid": 0.21, "r²SCAN+rVV10": -0.14, "rev-vdW-DF2": 0.08, "r²SCAN+rVV10 with spin–orbit coupling": -0.38}, "below_the_conduction_band_eV": {"HSE06": 2.19, "screened hybrid": 2.37, "r²SCAN+rVV10": 1.84, "rev-vdW-DF2": 1.52, "r²SCAN+rVV10 with spin–orbit coupling": 1.79}, "notes_on_the_results": {"caution": ["At the charge +1 the same atoms were 0.8 eV lower as another defect, in r²SCAN+rVV10's rough search, which isn't counted. At the charge 0 the same atoms were 0.6 eV lower as another defect, in HSE06, which isn't counted."]}}, {"transition": "(0/-1)", "caution": "Some of these results are doubtful; see the notes after them.", "from_the_vacuum_eV": {"HSE06": -4.03, "screened hybrid": -4.0, "r²SCAN+rVV10": -3.98, "rev-vdW-DF2": -3.85, "r²SCAN+rVV10 with spin–orbit coupling": -3.97}, "above_the_valence_band_eV": {"HSE06": 1.44, "screened hybrid": 1.77, "r²SCAN+rVV10": 1.37, "rev-vdW-DF2": 1.47, "r²SCAN+rVV10 with spin–orbit coupling": 1.12}, "below_the_conduction_band_eV": {"HSE06": 0.63, "screened hybrid": 0.81, "r²SCAN+rVV10": 0.33, "rev-vdW-DF2": 0.13, "r²SCAN+rVV10 with spin–orbit coupling": 0.29}, "notes_on_the_results": {"caution": ["At the charge 0 the same atoms were 0.6 eV lower as another defect, in HSE06, which isn't counted. At the charge -1 the same atoms were 0.5 eV lower as another defect, in r²SCAN+rVV10's rough search, which isn't counted."]}}, {"transition": "(-1/-2)", "caution": "Some of these results are doubtful; see the notes after them.", "from_the_vacuum_eV": {"HSE06": -3.11, "screened hybrid": -3.07, "r²SCAN+rVV10": -3.06, "rev-vdW-DF2": -2.94, "r²SCAN+rVV10 with spin–orbit coupling": -3.06}, "above_the_valence_band_eV": {"HSE06": 2.36, "screened hybrid": 2.69, "r²SCAN+rVV10": 2.28, "rev-vdW-DF2": 2.37, "r²SCAN+rVV10 with spin–orbit coupling": 2.03}, "below_the_conduction_band_eV": {"HSE06": -0.29, "screened hybrid": -0.12, "r²SCAN+rVV10": -0.58, "rev-vdW-DF2": -0.77, "r²SCAN+rVV10 with spin–orbit coupling": -0.61}, "notes_on_the_results": {"caution": ["At the charge -1 the same atoms were 0.5 eV lower as another defect, in r²SCAN+rVV10's rough search, which isn't counted. At the charge -2 the same atoms were 0.2 eV lower as another defect, in r²SCAN+rVV10's rough search, which isn't counted."]}}], "agreement_of_the_methods": "HSE06, r²SCAN+rVV10 and rev-vdW-DF2 agree on the sign of the formation energy from the elements, and span 0.39 eV, or 20% of the largest. HSE06, screened hybrid, r²SCAN+rVV10 and rev-vdW-DF2 agree on its charge at mid-gap. From the vacuum, the 4 functionals' (+1/0) levels span 0.34 eV, or 16% of HSE06's gap. From the vacuum, the 4 functionals' (0/-1) levels span 0.18 eV, or 9% of HSE06's gap. From the vacuum, the 4 functionals' (-1/-2) levels span 0.17 eV, or 8% of HSE06's gap.", "states": [{"charge": 1, "method": "HSE06", "net_spin_μB": 0, "structure": "One Cr lies 0.11 Å sideways from a site of W, with 6 Se at 2.44, 2.46 (×4) and 2.51 Å and 6 W at 3.23 (×2), 3.33 (×2) and 3.50 (×2) Å. One H lies 1.27 Å beyond the sheet's outer plane of atoms, in line with a site of Se along the normal, with 1 Se at 1.48 Å. The Cr and the H are 3.58 Å apart.", "largest_moments_μB": ["Cr 2.36", "W -0.30", "W -0.30", "W -0.24", "W -0.24", "W -0.23", "W -0.23"], "Bader_charges_e": ["Cr +1.07", "H -0.01"], "one_electron_levels_in_the_gap_eV": {"HSE06": ["1.13: up, empty, 57% on W, 28% on Se, 13% on Cr", "1.18: up, empty, 53% on W, 36% on Se, 11% on Cr", "1.42: up, empty, 50% on W, 34% on Se, 15% on Cr", "1.86: up, empty, 40% on Se, 39% on Cr, 15% on W, 6% on H", "1.88: down, empty, 80% on W, 19% on Se", "2.06 (×2): down, empty, 59% on W, 38% on Se"], "r²SCAN+rVV10 with spin–orbit coupling": ["0.58: empty", "0.68: empty", "0.88: empty", "1.20: empty", "1.38: empty"]}, "charge_correction_eV": 0.77, "nearest_atoms": ["Cr 0.90 0.52 0.03", "H -0.90 -0.52 2.94", "Se -0.81 -0.47 1.46", "Se -0.81 -0.47 -1.52", "Se 0.81 2.35 -1.61", "Se 2.44 -0.47 -1.61", "Se 0.82 2.38 1.65", "Se 2.47 -0.48 1.65", "W 4.13 0.46 0.01", "W 2.46 3.35 0.01", "W -0.85 3.34 0.01", "W 2.47 -2.41 0.01", "W -2.60 0.50 0.02", "W -0.87 -2.50 0.02", "Se -2.52 -3.37 1.70", "Se -4.17 -0.50 1.70", "Se 0.82 -3.36 1.68", "Se -2.50 2.39 1.68"], "next_states_found": [{"higher_by_eV": {"HSE06": 0.0}, "net_spin_μB": 2, "structure": "One Cr lies 0.18 Å along the normal and 0.27 Å sideways from a site of W, with 6 Se at 2.40, 2.44, 2.46 (×2), 2.49 and 3.06 Å and 5 W at 3.08, 3.12, 3.29, 3.37 and 3.61 Å. One H lies 1.17 Å beyond the sheet's outer plane of atoms, leaning from its nearest atom, with 1 Se at 1.49 Å. The Cr and the H are 4.54 Å apart. Its moments are opposed (a broken-symmetry state), so this isn't a true gap between multiplets."}, {"higher_by_eV": {"HSE06": 0.15}, "net_spin_μB": 0, "structure": "One Cr lies on a site of W, with 6 Se at 2.47 (×3) and 2.49 (×3) Å and 6 W at 3.31 (×3), 3.33 (×2) and 3.36 Å. One H lies 0.14 Å beyond the sheet's outer plane of atoms, bridging two atoms, with 1 Se at 1.71 Å and 1 W at 1.81 Å. The Cr and the H are 3.51 Å apart. Its moments are opposed (a broken-symmetry state), so this isn't a true gap between multiplets."}]}, {"charge": 0, "method": "HSE06", "net_spin_μB": 1, "structure": "One Cr lies 0.16 Å along the normal and 0.22 Å sideways from a site of W, with 6 Se at 2.42 (×2), 2.46, 2.48 (×2) and 2.98 Å and 6 W at 3.14 (×2), 3.32 (×2) and 3.54 (×2) Å. One H lies 1.14 Å beyond the sheet's outer plane of atoms, leaning from its nearest atom, with 1 Se at 1.49 Å. The Cr and the H are 4.46 Å apart.", "largest_moments_μB": ["Cr 2.74", "W -0.28", "W -0.28", "W -0.17", "W -0.17", "W -0.16", "W -0.16"], "Bader_charges_e": ["Cr +1.05", "H -0.08"], "one_electron_levels_in_the_gap_eV": {"HSE06": ["1.40: up, empty, 50% on W, 37% on Se, 13% on Cr", "1.50: up, empty, 56% on W, 31% on Se, 13% on Cr", "2.02: up, empty, 39% on W, 38% on Se, 23% on Cr", "2.05: down, empty, 48% on W, 40% on Se, 6% on Cr, 5% on H"], "r²SCAN+rVV10 with spin–orbit coupling": ["0.89: empty", "0.96: empty", "1.37 (×2): empty"]}, "nearest_atoms": ["Cr 1.43 0.83 -0.14", "H -1.43 -0.83 2.86", "Se -0.48 -0.28 1.85", "Se -0.36 -0.20 -1.47", "Se 1.24 2.67 -1.71", "Se 2.93 -0.26 -1.71", "Se 1.26 2.59 1.59", "Se 2.87 -0.20 1.59", "Se -2.08 -3.13 1.72", "Se -3.75 -0.24 1.72", "W 4.57 0.72 -0.04", "W 2.90 3.60 -0.04", "W -0.43 -2.18 0.09", "W -2.10 0.72 0.09", "W -0.41 3.59 0.01", "W 2.90 -2.14 0.01", "Se 1.28 -3.09 1.70", "Se -2.04 2.65 1.70", "W -3.69 -2.13 0.05"], "next_states_found": [{"higher_by_eV": {"HSE06": 0.19}, "net_spin_μB": 1, "structure": "One Cr lies 0.15 Å along the normal and 0.23 Å sideways from a site of W, with 5 Se at 2.43 (×2), 2.46 and 2.50 (×2) Å and 6 W at 3.13 (×2), 3.32 (×2) and 3.57 (×2) Å. From it, that site's other neighbours are 1 Se at 3.26 Å. One H lies 1.85 Å along the normal and 0.77 Å sideways from a site of W, with 1 Se at 1.49 Å. The Cr and the H are 2.25 Å apart. Its moments are opposed (a broken-symmetry state), so this isn't a true gap between multiplets."}, {"higher_by_eV": {"HSE06": 0.38}, "net_spin_μB": 3, "structure": "One Cr lies 0.19 Å along the normal and 0.39 Å sideways from a site of W, with 5 Se at 2.38, 2.42, 2.45, 2.49 and 2.52 Å and 4 W at 2.98, 3.09, 3.20 and 3.53 Å. From it, that site's other neighbours are 1 Se at 3.11 Å. One H lies 1.17 Å beyond the sheet's outer plane of atoms, leaning from its nearest atom, with 1 Se at 1.48 Å. The Cr and the H are 4.59 Å apart."}]}, {"charge": -1, "method": "HSE06", "net_spin_μB": 2, "structure": "One Cr lies 0.16 Å along the normal and 0.34 Å sideways from a site of W, with 6 Se at 2.40, 2.44 (×2), 2.48, 2.51 and 3.02 Å and 5 W at 3.03, 3.11, 3.22, 3.49 and 3.56 Å. One H lies 1.13 Å beyond the sheet's outer plane of atoms, leaning from its nearest atom, with 1 Se at 1.49 Å. The Cr and the H are 4.51 Å apart.", "largest_moments_μB": ["Cr 2.80", "W -0.21", "W -0.16", "W -0.16", "W 0.10", "W -0.10", "Se -0.08"], "Bader_charges_e": ["Cr +1.08", "H -0.10"], "one_electron_levels_in_the_gap_eV": {"HSE06": ["0.78: up, filled, 55% on W, 36% on Se, 9% on Cr", "1.65: up, empty, 53% on W, 32% on Se, 15% on Cr", "0.15: down, filled, 59% on W, 35% on Se, 6% on Cr", "0.46: down, filled, 61% on W, 35% on Se"], "r²SCAN+rVV10 with spin–orbit coupling": ["0.02: filled", "0.27: filled", "0.65: filled", "1.12: empty"]}, "charge_correction_eV": 0.73, "nearest_atoms": ["Cr 1.42 0.90 -0.16", "H -1.42 -0.90 2.84", "Se -0.47 -0.39 1.82", "Se -0.33 -0.31 -1.42", "Se 1.21 2.67 -1.76", "Se 2.79 -0.29 1.58", "Se 1.24 2.58 1.60", "Se 2.85 -0.35 -1.68", "Se -3.76 -0.33 1.72", "Se -2.12 -3.23 1.73", "W 2.86 3.56 -0.06", "W 4.52 0.62 -0.04", "W -0.43 3.52 -0.01", "W -2.11 0.62 0.08", "W -0.44 -2.33 0.10", "W 2.82 -2.29 0.01", "Se -2.05 2.55 1.69", "Se 1.24 -3.23 1.72", "Se 4.50 2.53 -1.69", "W -3.72 -2.22 0.05", "Se 4.48 2.53 1.60"], "next_states_found": [{"higher_by_eV": {"HSE06": 0.18}, "net_spin_μB": 2, "structure": "One Cr lies 0.16 Å along the normal and 0.34 Å sideways from a site of W, with 5 Se at 2.40, 2.43, 2.45, 2.48 and 2.54 Å and 5 W at 3.03, 3.11, 3.22, 3.49 and 3.56 Å. From it, that site's other neighbours are 1 Se at 3.29 Å. One H lies 1.77 Å along the normal and 0.73 Å sideways from a site of W, with 1 Se at 1.50 Å. The Cr and the H are 2.23 Å apart. Its moments are opposed (a broken-symmetry state), so this isn't a true gap between multiplets."}, {"higher_by_eV": {"HSE06": 0.47}, "net_spin_μB": 4, "structure": "One Cr lies 0.21 Å along the normal and 0.46 Å sideways from a site of W, with 5 Se at 2.39, 2.43, 2.45, 2.48 and 2.51 Å and 4 W at 2.95, 2.98, 3.38 and 3.45 Å. From it, that site's other neighbours are 1 Se at 3.16 Å. One H lies 1.16 Å beyond the sheet's outer plane of atoms, leaning from its nearest atom, with 1 Se at 1.49 Å. The Cr and the H are 4.62 Å apart."}]}, {"charge": -2, "method": "HSE06", "net_spin_μB": 3, "structure": "One Cr lies 0.19 Å along the normal and 0.42 Å sideways from a site of W, with 6 Se at 2.41 (×2), 2.47 (×2), 2.50 and 3.08 Å and 4 W at 3.00 (×2) and 3.40 (×2) Å. One H lies 1.13 Å beyond the sheet's outer plane of atoms, leaning from its nearest atom, with 1 Se at 1.49 Å. The Cr and the H are 4.56 Å apart.", "largest_moments_μB": ["Cr 2.91", "W 0.18", "W 0.18", "W -0.11", "W -0.11", "W -0.06", "W -0.06"], "Bader_charges_e": ["Cr +1.10", "H -0.12"], "one_electron_levels_in_the_gap_eV": {"HSE06": ["0.87: up, filled, 53% on W, 37% on Se, 10% on Cr", "1.07: up, filled, 55% on W, 33% on Se, 11% on Cr", "0.19: down, filled, 63% on W, 29% on Se, 8% on Cr", "0.60 (×2): down, filled, 59% on W, 36% on Se, 5% on Cr"], "r²SCAN+rVV10 with spin–orbit coupling": ["0.36: filled", "0.41: filled", "0.78: filled", "0.93: filled"]}, "charge_correction_eV": 2.98, "nearest_atoms": ["Cr 1.47 0.85 -0.19", "H -1.47 -0.85 2.85", "Se -0.58 -0.33 1.78", "Se -0.43 -0.25 -1.38", "Se 1.09 2.66 -1.74", "Se 2.84 -0.39 -1.74", "Se 2.76 -0.31 1.57", "Se 1.11 2.54 1.57", "Se -2.22 -3.21 1.74", "Se -3.89 -0.32 1.74", "W 2.76 3.56 -0.06", "W 4.46 0.61 -0.06", "W -2.28 0.67 0.10", "W -0.56 -2.31 0.10", "W -0.60 3.54 -0.01", "W 2.77 -2.29 -0.01", "Se -2.19 2.59 1.70", "Se 1.15 -3.19 1.70", "Se 4.40 2.54 -1.70", "Se 4.38 2.53 1.59", "W -3.82 -2.21 0.05"], "next_states_found": [{"higher_by_eV": {"HSE06": 0.15}, "net_spin_μB": 3, "structure": "One Cr lies 0.19 Å along the normal and 0.41 Å sideways from a site of W, with 5 Se at 2.41 (×2) and 2.50 (×3) Å and 4 W at 3.01 (×2) and 3.40 (×2) Å. From it, that site's other neighbours are 1 Se at 3.35 Å. One H lies 1.73 Å along the normal and 0.70 Å sideways from a site of W, with 1 Se at 1.50 Å. The Cr and the H are 2.24 Å apart."}, {"higher_by_eV": {"HSE06": 0.62}, "net_spin_μB": 5, "structure": "One Cr lies 0.21 Å along the normal and 0.48 Å sideways from a site of W, with 5 Se at 2.40, 2.43, 2.46 (×2) and 2.52 Å and 4 W at 2.93, 3.00, 3.37 and 3.53 Å. From it, that site's other neighbours are 1 Se at 3.18 Å. One H lies 1.18 Å beyond the sheet's outer plane of atoms, leaning from its nearest atom, with 1 Se at 1.49 Å. The Cr and the H are 4.65 Å apart."}]}], "lowest_neutral_shapes_of_the_search": [{"method": "r²SCAN+rVV10, roughly, in the small cell", "above_the_lowest_eV": 0.0, "net_spin_μB": 1, "structure": "One Cr lies 0.15 Å along the normal and 0.18 Å sideways from a site of W, with 6 Se at 2.42 (×3), 2.47 (×2) and 2.94 Å and 6 W at 3.17 (×2), 3.31 (×2) and 3.50 (×2) Å. One H lies 1.14 Å beyond the sheet's outer plane of atoms, leaning from its nearest atom, with 1 Se at 1.50 Å. The Cr and the H are 4.44 Å apart."}, {"method": "r²SCAN+rVV10, roughly, in the small cell", "above_the_lowest_eV": 0.19, "net_spin_μB": 1, "structure": "One Cr lies 0.14 Å along the normal and 0.21 Å sideways from a site of W, with 5 Se at 2.42 (×2), 2.45 and 2.49 (×2) Å and 6 W at 3.15 (×2), 3.32 (×2) and 3.55 (×2) Å. From it, that site's other neighbours are 1 Se at 3.22 Å. One H lies 1.78 Å along the normal and 0.76 Å sideways from a site of W, with 1 Se at 1.50 Å. The Cr and the H are 2.16 Å apart."}, {"method": "r²SCAN+rVV10, roughly, in the small cell", "above_the_lowest_eV": 0.45, "net_spin_μB": 3, "structure": "One Cr lies 0.19 Å along the normal and 0.38 Å sideways from a site of W, with 6 Se at 2.37, 2.41, 2.46, 2.48, 2.53 and 3.10 Å and 5 W at 2.97, 3.10, 3.17, 3.54 and 3.60 Å. One H lies 1.17 Å beyond the sheet's outer plane of atoms, leaning from its nearest atom, with 1 Se at 1.49 Å. The Cr and the H are 4.59 Å apart."}, {"method": "r²SCAN+rVV10, roughly, in the small cell", "above_the_lowest_eV": 0.46, "net_spin_μB": 1, "structure": "One Cr lies 0.21 Å sideways from a site of W, with 6 Se at 2.41, 2.43, 2.45, 2.48 (×2) and 2.51 Å and 5 W at 3.12, 3.19, 3.25, 3.46 and 3.51 Å. One H lies 1.25 Å beyond the sheet's outer plane of atoms, in line with a site of Se along the normal, with 1 Se at 1.49 Å. The Cr and the H are 3.60 Å apart."}], "the_same_neutral_atoms_as_another_defect": {"lower_by_eV": {"HSE06": 0.55, "r²SCAN+rVV10": 0.64}, "method": "HSE06", "net_spin_μB": 1, "structure": "One Cr lies 0.18 Å sideways from a site of W, with 6 Se at 2.44 (×2) and 2.52 (×4) Å and 6 W at 3.18 (×2), 3.31 (×2) and 3.50 (×2) Å. One H lies in the sheet's middle plane, bridging two atoms, with 2 W at 1.83 Å. The Cr and the H are 2.24 Å apart."}, "run_times": ["r²SCAN+rVV10 single point in our DFT code (48 atoms): 18 s on 4 vCPUs (AMD EPYC).", "r²SCAN+rVV10 rough relaxations of the search, up to eight in turn, in our DFT code, 24 runs (49 atoms): 81 to 2,335 s each on 4 vCPUs (AMD EPYC, Intel Xeon).", "relaxations with a learned potential, and not DFT (49 atoms): 9 s on one shared H100.", "relaxations with the learned potential PET-MAD, and not DFT (49 atoms): 81 s on 16 vCPUs (Intel Xeon).", "r²SCAN+rVV10 single point in our DFT code, 6 runs (108 to 109 atoms): 47 to 251 s each on 16 vCPUs (AMD EPYC, AMD EPYC 9R45).", "r²SCAN+rVV10 relaxation in our DFT code, 24 runs (109 atoms): 85 to 667 s each on 16 vCPUs (AMD EPYC, Intel Xeon, Intel Xeon 6975P-C, Intel Xeon Platinum 8375C, Intel Xeon Platinum 8488C).", "HSE06 single point in our DFT code (108 atoms): 17 s on one H200.", "HSE06 relaxation in our DFT code, 12 runs (109 atoms): 21 to 35 s each on one H200.", "HSE06 relaxation in our DFT code, 2 runs (109 atoms): 25 to 26 s each on one H100.", "HSE06 relaxation in our DFT code, 8 runs (109 atoms): 791 to 3,116 s each on 16 vCPUs (AMD EPYC, AMD EPYC 9755, Intel Xeon).", "r²SCAN+rVV10 search for a lower electronic state in our DFT code, 6 runs (109 atoms): 398 to 993 s each on 16 vCPUs (AMD EPYC, AMD EPYC 9755, AMD EPYC 9R45, Intel Xeon).", "HSE06 search for a lower electronic state in our DFT code (109 atoms): 57 s on one H200.", "HSE06 search for a lower electronic state in our DFT code, in which at least one calculation stopped for want of memory, 4 runs (109 atoms): 1,133 to 4,698 s each on 16 vCPUs (AMD EPYC, Intel Xeon).", "HSE06 search for a lower electronic state in our DFT code, 4 runs (109 atoms): 890 to 1,499 s each on 60 vCPUs (AMD EPYC, Intel Xeon).", "HSE06 search for a lower electronic state in our DFT code (109 atoms): 3,246 s on 32 vCPUs (Intel Xeon).", "screened hybrid single point in our DFT code (108 atoms): 36 s on one H200.", "screened hybrid single point with a search for a lower electronic state in our DFT code, 4 runs (109 atoms): 3,423 to 9,701 s each on 32 vCPUs (AMD EPYC, Intel Xeon).", "rev-vdW-DF2 single point in our DFT code (108 atoms): 42 s on 16 vCPUs (AMD EPYC).", "rev-vdW-DF2 relaxation with a search for a lower electronic state in our DFT code, 4 runs (109 atoms): 262 to 482 s each on 16 vCPUs (AMD EPYC, Intel Xeon).", "r²SCAN+rVV10 spin–orbit single point in our DFT code (108 atoms): 15 s on one H200.", "r²SCAN+rVV10 spin–orbit single point with a search for a lower electronic state in our DFT code, 4 runs (109 atoms): 1,068 to 2,667 s each on 32 vCPUs (AMD EPYC, AMD EPYC 9755, Intel Xeon)."]}